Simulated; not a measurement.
{"formula": "BaMn(SO4)2", "space_group": "R-3", "property": "infrared spectrum", "method": {"name": "r²SCAN+U (U = 1.7 eV on Mn), from the harmonic vibrations at Γ and the Born charges, with those charges from Berry phases, and with the electronic permittivity in HSE06", "program": "dft", "known_error": "In our tests of r²SCAN on 200 measured infrared and Raman lines of 41 crystals, half of the frequencies were within 1.6% and nine in ten within 7%, soft ones worst, but no intensity was compared with a measurement; none of those tests was on a magnet."}, "notes": ["In our tests HSE06's electronic permittivity was 5% below the measured one in MnO, and 7 to 25% below PBEsol+U's in four oxides.", "By symmetry, the optical modes are 5Ag + 5Eg, seen in Raman spectra alone; and 6Au + 6Eu, seen in infrared spectra alone.", "Only a few kinds of bond are examined in naming a mode's motion, so it may also stretch others.", "The lines are at their harmonic, transverse frequencies. Stability away from Γ wasn't calculated. Intensities are areas, averaged over directions and for a mole of the formula as it's written. A relative one has the largest as 100, and is null where symmetry forbids the line. Brackets give the direction of the field that is absorbed. Only the main shares of the kinetic energy are given.", "The remaining notes are on the crystal's structure and ground state.", "In our tests on oxides of divalent Mn or Ni, the gap in r²SCAN with a U was mostly too narrow, by up to 1.8 eV.", "r²SCAN+U can choose the wrong magnetic order, or give one to a crystal that really has none."], "caution": "The crystal's structure or ground state is in some doubt; see the notes after the results.", "values": {"infrared_active_lines": 12, "strongest_line_cm-1": 1101, "its_intensity_km_per_mol": 3589, "total_intensity_km_per_mol": 6934, "highest_polar_longitudinal_frequency_cm-1": 1198, "lines": [{"frequency_cm-1": 91, "symmetry": "Eu (⊥ c)", "relative_intensity": 2, "raman_active": false, "kinetic_energy": "Ba 42%, O 42%"}, {"frequency_cm-1": 109, "symmetry": "Au (∥ c)", "relative_intensity": 4, "raman_active": false, "kinetic_energy": "Ba 60%, O 28%"}, {"frequency_cm-1": 126, "symmetry": "Eu (⊥ c)", "relative_intensity": 2, "raman_active": false, "kinetic_energy": "O 61%, Ba 21%"}, {"frequency_cm-1": 128, "symmetry": "Eg", "relative_intensity": null, "raman_active": true, "kinetic_energy": "O 77%, S 23%", "motion": "shifts SO₄ groups"}, {"frequency_cm-1": 167, "symmetry": "Au (∥ c)", "relative_intensity": 0, "raman_active": false, "kinetic_energy": "O 59%, Mn 37%", "motion": "turns SO₄ groups"}, {"frequency_cm-1": 172, "symmetry": "Ag", "relative_intensity": null, "raman_active": true, "kinetic_energy": "O 70%, S 30%", "motion": "shifts SO₄ groups"}, {"frequency_cm-1": 196, "symmetry": "Eg", "relative_intensity": null, "raman_active": true, "kinetic_energy": "O 91%", "motion": "turns SO₄ groups"}, {"frequency_cm-1": 201, "symmetry": "Eu (⊥ c)", "relative_intensity": 18, "raman_active": false, "kinetic_energy": "Mn 59%, O 34%", "motion": "stretches Mn–O"}, {"frequency_cm-1": 262, "symmetry": "Ag", "relative_intensity": null, "raman_active": true, "kinetic_energy": "O 92%", "motion": "turns SO₄ groups"}, {"frequency_cm-1": 271, "symmetry": "Au (∥ c)", "relative_intensity": 5, "raman_active": false, "kinetic_energy": "O 48%, Mn 48%", "motion": "stretches Mn–O"}, {"frequency_cm-1": 447, "symmetry": "Eu (⊥ c)", "relative_intensity": 0, "raman_active": false, "kinetic_energy": "O 99%", "motion": "bends SO₄ groups"}, {"frequency_cm-1": 460, "symmetry": "Eg", "relative_intensity": null, "raman_active": true, "kinetic_energy": "O 100%", "motion": "bends SO₄ groups"}, {"frequency_cm-1": 587, "symmetry": "Au (∥ c)", "relative_intensity": 6, "raman_active": false, "kinetic_energy": "O 76%, S 24%", "motion": "bends SO₄ groups"}, {"frequency_cm-1": 602, "symmetry": "Ag", "relative_intensity": null, "raman_active": true, "kinetic_energy": "O 83%, S 17%", "motion": "bends SO₄ groups"}, {"frequency_cm-1": 623, "symmetry": "Eu (⊥ c)", "relative_intensity": 12, "raman_active": false, "kinetic_energy": "O 74%, S 25%", "motion": "bends SO₄ groups"}, {"frequency_cm-1": 624, "symmetry": "Eg", "relative_intensity": null, "raman_active": true, "kinetic_energy": "O 77%, S 23%", "motion": "bends SO₄ groups"}, {"frequency_cm-1": 988, "symmetry": "Au (∥ c)", "relative_intensity": 0, "raman_active": false, "kinetic_energy": "O 100%", "motion": "stretches S–O symmetrically"}, {"frequency_cm-1": 990, "symmetry": "Ag", "relative_intensity": null, "raman_active": true, "kinetic_energy": "O 100%", "motion": "stretches S–O symmetrically"}, {"frequency_cm-1": 1082, "symmetry": "Au (∥ c)", "relative_intensity": 43, "raman_active": false, "kinetic_energy": "O 57%, S 43%", "motion": "stretches S–O antisymmetrically"}, {"frequency_cm-1": 1101, "symmetry": "Eu (⊥ c)", "relative_intensity": 100, "raman_active": false, "kinetic_energy": "O 56%, S 44%", "motion": "stretches S–O antisymmetrically"}, {"frequency_cm-1": 1101, "symmetry": "Eg", "relative_intensity": null, "raman_active": true, "kinetic_energy": "O 56%, S 44%", "motion": "stretches S–O antisymmetrically"}, {"frequency_cm-1": 1161, "symmetry": "Ag", "relative_intensity": null, "raman_active": true, "kinetic_energy": "O 55%, S 45%", "motion": "stretches S–O antisymmetrically"}]}, "structure": {"cell": {"a": 4.956, "c": 22.233}, "sites": [["Ba", "3a", 0, 0, 0], ["Mn", "3b", 0, 0, 0.5], ["S", "6c", 0, 0, 0.246], ["O", "6c", 0, 0, 0.3129], ["O", "18f", 0.0087, 0.2884, 0.2255]], "relaxed_in": "r²SCAN+U (U = 1.7 eV on Mn)", "starting_structure": "a calculated one from the Alexandria database"}, "ground_state": {"method": "r²SCAN+U", "program": "dft", "energy_above_hull_meV_per_atom": 9, "magnetic_order": "ferromagnetic", "kind_of_order_is_decided_in_this_method": false}, "notes_on_the_results": {"notes": ["The Born charges, as means over directions and each element's atoms, are 2.70 for Ba, 2.63 for Mn, 3.56 for S and −1.56 for O. A line's dipole needn't follow from the mean Born charges, since their principal values run from −2.48 to −0.91 for O.", "The remaining notes are on the crystal's structure and ground state.", "The magnetic order is undecided, since the lowest states are too close to rank with confidence.", "The gap depends on the order: in r²SCAN+U and on the same k-points, another state, with opposed spins and no net moment, has a gap that is 0.26 eV wider."]}, "run_times": {"this_property": ["r²SCAN+U finite-difference Γ-point phonons with their ground state (12 atoms, 64 k-points, spin-polarised): 30 s on 16 vCPUs (AMD EPYC).", "r²SCAN+U single point with Berry-phase polarisation (12 atoms, 5×5×5 k-mesh, spin-polarised): 11 s on 4 vCPUs (Intel Xeon).", "r²SCAN+U single point with Berry-phase polarisation, 12 runs (12 atoms, 5×5×5 k-mesh, spin-polarised): 12 to 22 s each on 16 vCPUs (Intel Xeon), summing to 3.4 min.", "HSE06 single point (12 atoms, 25 k-points, spin-polarised): 18 s on 16 vCPUs (Intel Xeon).", "HSE06 DFPT permittivity and Born charges with their ground state (12 atoms, 25 k-points, further k-points of its own for the field's response, spin-polarised): 2.5 min on 16 vCPUs (Intel Xeon).", "Together these used 1.8 vCPU-hours."]}}